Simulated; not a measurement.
{"formula": "KTlCl4", "space_group": "I4_1/a", "property": "effective masses", "method": {"name": "r²SCAN+rVV10 without spin–orbit coupling or phonons, as the bare bands' conductivity masses, averaged over each edge's carriers at 300 K", "program": "The DFT code and BoltzTraP2 26.3.1", "known_error": "We have no test on bands as narrow as its holes', whose masses depend strongly on the functional, and whose real carriers often hop as small polarons, while in our tests the electrons' masses of 12 semiconductors were 8% off HSE06's."}, "notes": ["A carrier's mass is the harmonic mean over directions.", "The distance to the next band is the least at one k-point, among the states within 0.1 eV of the edge.", "Spin–orbit coupling splits a degenerate valence top, and can make the holes' density-of-states mass lighter.", "The remaining notes are on the crystal's structure and ground state.", "The gap of a halide in r²SCAN+rVV10 is typically 25 to 35% too narrow, by our tests."], "caution": "The crystal's structure or ground state is in some doubt; see the notes after the results.", "values": {"electron_mass_mₑ": 0.74, "electron_masses_by_direction_mₑ": {"in the ab plane": 0.67, "along c": 0.91}, "electron_density_of_states_mass_mₑ": 0.7, "effective_density_of_conduction_states_at_300_K_per_cm3": 1.5e+19, "conduction_bottom_at": "Γ", "distance_to_the_next_conduction_band_eV": 0.7, "hole_mass_mₑ": 6.2, "hole_masses_by_direction_mₑ": {"in the ab plane": 4.4, "along c": 33}, "hole_density_of_states_mass_mₑ": 12, "effective_density_of_valence_states_at_300_K_per_cm3": 1.1e+21, "valence_top_at": "Γ", "distance_to_the_next_valence_band_eV": 0.0}, "structure": {"origin_choice": 2, "cell": {"a": 6.888, "c": 14.901}, "sites": [["K", "4a", 0, 0.25, 0.125], ["Tl", "4b", 0, 0.25, 0.625], ["Cl", "16f", 0.1733, 0.0037, 0.7138]], "relaxed_in": "r²SCAN+rVV10", "starting_structure": "a measured one from the Crystallography Open Database"}, "ground_state": {"method": "r²SCAN+rVV10", "program": "dft", "energy_above_hull_meV_per_atom": 0, "magnetic_order": "none"}, "notes_on_the_results": {"notes": ["Two bands meet at the valence top.", "The remaining notes are on the crystal's structure and ground state.", "Only estimates put some other structures of this formula higher, so one may still be lower. They rest on stored DFT results in the DFT code's r²SCAN, shifted by a fit to the scale of the DFT code's r²SCAN+rVV10. Only the shift depends on structures that a learned potential relaxed."]}, "run_times": {"this_property": ["r²SCAN+rVV10 single point with band energies, 2 runs (12 atoms, 32 k-points): 8 s (bands at 1 k-point) and 13 s (bands at 26 k-points) on 4 vCPUs (AMD EPYC).", "r²SCAN+rVV10 single point with band energies, 5 runs (12 atoms, 32 k-points): from 8 s (bands at 34 k-points) to 20 s (bands at 320 k-points) on 16 vCPUs (AMD EPYC), summing to 66 s.", "BoltzTraP2, band interpolation and Boltzmann transport (12 atoms, 9 bands, 310 irreducible k-points): 11 s on 4 vCPUs (AMD EPYC).", "Together these used 20 vCPU-minutes."]}}